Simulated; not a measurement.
{"formula": "Y8CTe4S3", "space_group": "R-3m", "property": "relaxed structure and formation energy", "method": {"name": "r²SCAN", "program": "dft", "known_error": "On compounds other than oxides and halides in our tests, it missed measured formation enthalpies by 0.06 eV per atom and volumes by 1.6% on average. Its competing phases and elements may have used any of our builds. Put on one zero, their energies agreed within 0.13 meV per atom in nine of ten, but about one magnetic run in fifty ended in another state."}, "notes": ["A learned potential took the relaxation's first steps, and DFT finished it. No distortion of lower symmetry was looked for, except any that an order of spins or orbitals brings, so the crystal may be unstable against one.", "The values with spin–orbit coupling rest on a further run, with no atom moved. All the others leave it out.", "The hull is built from a list of measured and predicted phases of these elements, in the same method. Most of those were relaxed by a learned potential and then loosely by DFT, which in a few left the potential's cell as it was.", "In our tests the cohesive energies of 22 transition metals missed by 0.4 eV per atom on average, and a compound carries its elements' errors in proportion.", "The states at the Fermi level are averaged over about 0.1 eV.", "A label such as Y1 counts that element's sites, in the structure's order.", "The formation energy is relative to hcp Y (ferromagnetic in r²SCAN, unlike the real metal; the moments lower that metal by about 40 meV per Y atom), graphite, trigonal Te and orthorhombic S₈.", "Our list of phases has no other structure of this formula, so none was compared."], "structure": {"cell": {"a": 8.063, "c": 20.868}, "sites": [["Y", "6c", 0, 0, 0.2646], ["Y", "18h", 0.1533, 0.8467, 0.0657], ["C", "3a", 0, 0, 0], ["Te", "3b", 0, 0, 0.5], ["Te", "9d", 0.5, 0, 0.5], ["S", "9e", 0.5, 0, 0]], "relaxed_in": "r²SCAN", "before_relaxation": {"source": "a calculated one from the Alexandria database", "space_group": "R-3m", "cell": {"a": 8.067, "c": 20.963}, "sites": [["Y", "6c", 0, 0, 0.2647], ["Y", "18h", 0.1535, 0.8465, 0.0657], ["C", "3a", 0, 0, 0], ["Te", "3b", 0, 0, 0.5], ["Te", "9d", 0.5, 0, 0.5], ["S", "9e", 0.5, 0, 0]]}}, "values": {"formation_energy_eV_per_atom": -1.736, "energy_above_hull_meV_per_atom": 20, "cohesive_energy_eV_per_atom": 5.39, "band_gap_eV": 0.0, "states_at_fermi_level_per_eV_per_atom": 0.34, "unenhanced_sommerfeld_coefficient_mJ_per_K2_per_mol_of_atoms": 0.8, "density_g_per_cm3": 5.64, "volume_Å3_per_atom": 24.48, "magnetic_order": "none", "formation_energy_with_spin_orbit_eV_per_atom": -1.732, "band_gap_with_spin_orbit_eV": 0.0, "states_at_fermi_level_with_spin_orbit_per_eV_per_atom": 0.34, "dimensions_of_bonding": 3, "is_polar": false, "nearest_neighbours_Å": {"Y–C": 2.54, "Y–S": 2.73, "Y–Te": 3.08}, "neighbours": {"Y1": "3 S at 2.73 Å and 3 Te at 3.10 Å [YS₃Te₃ octahedron, angles 81 to 95°]", "Y2": "1 C at 2.54 Å, 2 S at 2.79 Å, 3 Te (2 at 3.08 and 1 at 3.28 Å) and 2 Y at 3.48 Å [YCS₂Te₃ octahedron, angles 79 to 98°]", "C": "6 Y at 2.54 Å", "Te1": "6 Y at 3.28 Å", "Te2": "6 Y (4 at 3.08 and 2 at 3.10 Å)", "S": "6 Y (2 at 2.73 and 4 at 2.79 Å)"}, "lowest_mixture_of_other_formulas": [{"formula": "YTe", "space_group": "P6_3/mmc", "share_of_atoms": 0.375, "formation_energy_eV_per_atom": -1.555, "structure_is_by_analogy": true}, {"formula": "Y3CS2", "space_group": "C2/m", "share_of_atoms": 0.375, "formation_energy_eV_per_atom": -1.829, "structure_is_by_analogy": true}, {"formula": "Y2TeS", "space_group": "P6_3/mmc", "share_of_atoms": 0.25, "formation_energy_eV_per_atom": -1.946, "structure_is_by_analogy": true}], "energy_above_that_mixture_meV_per_atom": 20}, "notes_on_the_results": {"notes": ["Through its 3 Te and 3 S, Y1 shares edges with 12 Y, and corners with 6 Y (Y–S/Te–Y 180°). Through its 1 C, 3 Te and 2 S, Y2 shares edges with 12 Y, and corners with 6 Y (Y–C/S/Te–Y 180°).", "The YTe in the mixture lies 36 meV per atom below a measured form, which is in space group Fm-3m (COD 9008769).", "No lower state came from starting with parallel spins."]}, "run_times": {"relaxation_and_ground_state": ["The learned potential PET-MAD, first guess at the structure, which DFT may not use (16 atoms): 10 s on 4 vCPUs (Intel Xeon).", "r²SCAN single point, 2 runs (16 atoms): 21 s (108 k-points, light settings) and 31 s (3×3×3 k-mesh, spin-polarised) on 4 vCPUs (Intel Xeon).", "r²SCAN single point, 3 runs (16 atoms): from 5 s (108 k-points, spin-polarised, light settings) to 12 s (700 k-points) on 16 vCPUs (AMD EPYC), summing to 28 s.", "r²SCAN relaxation (16 atoms, 100 k-points, 4 steps): 6 s on 16 vCPUs (AMD EPYC).", "r²SCAN single point with band energies (16 atoms, 5×5×5 k-mesh, bands at 65 k-points): 27 s on 16 vCPUs (Intel Xeon).", "r²SCAN single point with density of states (16 atoms, 4×4×4 k-mesh, 8×8×8 k-mesh for the density of states): 19 s on 16 vCPUs (Intel Xeon).", "r²SCAN+SOC single point with density of states (16 atoms, 4×4×4 k-mesh, 8×8×8 k-mesh for the density of states): 24 s on 16 vCPUs (AMD EPYC).", "Together these used 32 vCPU-minutes."]}}